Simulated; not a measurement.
{"material": "Ta on InAlAs₂(001)", "family": "semiconductors under one contact", "design": {"semiconductor": "InAlAs2", "face": "(001)", "contact": "Ta"}, "name": "Ta on InAlAs₂(001)", "semiconductor": "InAlAs2", "semiconductor_face": "(001)", "contact": "Ta", "contact_structure": "bcc", "contact_space_group": "Im-3m", "spin": "none, so any magnetic order is left out", "terminating_element": null, "segregated_element": null, "method": "Periodic cells of alternating semiconductor and contact, each with two interfaces and its own orientation of the contact, which takes the strain. The learned potential PET-MAD chose each cell's endings and arrangement. Our DFT code then relaxed all but the semiconductor's middle in r²SCAN (PAW, 480 eV). A barrier joins r²SCAN's Fermi level to the bulk's HSE06 band edges through the electrostatic potential in that middle, with spin–orbit coupling in the valence edge. It and the interface energy are means of the cell's two interfaces. The interface energy is against the bulk semiconductor and the strained contact, whose strain energy is the learned potential's, at the chemical potentials given, which are in the middle of any range that is left free, and against the pure element for any added atoms. That with no reservoir has each cell at the potentials that favour it least, of those that the two crystals allow with the difference between the two mixed elements held as given. A relaxation has settled once its forces are under 0.12 eV/Å and the next step promises under 0.03 eV, or once they are under 0.35 eV/Å and two steps have gained under 0.03 eV.", "check_against_measurements": {"summary": "The calculated electron barriers were compared with 84 published values, for cleanly laid metals and a few silicides on 16 semiconductors, and their difference between two semiconductors under one contact was 0.42 eV off (root mean square), or 0.38 eV without two partly finished cases. Diamond, SiC, GaN and ZnO were then set aside, as their barriers had been 0.6 to 1.2 eV off in separate checks of changing the contact, and on the other eleven it was 0.30 eV off, against 0.58 eV for predicting none, with barriers that were 0.16 eV too low on average, and nearly 0.4 eV on ZnS, ZnTe and CdTe. The difference between two contacts on one III–V crystal was worse than predicting none, and so was that between two nitrides or other such compounds on Si or Ge. On Ge, counting a later comparison, six of the seven contacts that were calculated under 0.35 eV measure 0.49 to 0.60. The ordered alloys, InAs, GaSb, AlSb, AlP, BP, BAs, BeTe, CdSe, the polar faces of CdS, compound contacts on any of these but Si and Ge, hole barriers, interface energies and the effect of changing the face are unchecked.", "properties": {"electron barrier": {"bar": "missed, with an error in a change of 0.42 eV, against a bar of 0.40 and 1.50 for predicting no change, once two partly finished cases are counted", "least_change_taken_as_resolved": "0.45 eV"}}, "failed": {"a barrier's change between two contacts on one III–V crystal": "an error in a change of 0.22 eV, against a bar of 0.40 and 0.17 for predicting no change", "a barrier's change between two nitrides or other such compounds on Si or Ge": "an error in a change of 0.36 eV, against a bar of 0.40 and 0.26 for predicting no change"}}, "notes": ["with one cell, the barrier is that of the arrangement found, and another search could give a different one", "arsenic's chemical potential is against its layers as r²SCAN relaxed them, which lie much further apart than in grey arsenic", "every interface is clean and at 0 K; the search lets the outer 3 to 4 Å of each crystal mix, which for a reactive metal can take up most or all of the contact, as that may be only 11 Å thick", "the search is short and can miss the lowest arrangement, and the barriers have no image lowering or band bending", "the k-mesh is shifted to leave out the zone's centre, so states at a band's very edge aren't sampled; a negative barrier means that the Fermi level lies in the band, and its size is rough", "VASP supplied the band edges' small steps from the k-mesh to the true extrema, and the spin–orbit shift", "the two mixed elements' chemical potentials differ as the energies of formation of InAs and AlAs do, or as nearly as the contact allows", "InAlAs₂ is an ordered crystal, which stands for the alloy with equal parts"], "caution": "Some of these results are doubtful; see the notes after them.", "electron_barrier_eV": 0.51, "hole_barrier_eV": 0.85, "hse06_band_gap_eV": 1.36, "interface_energy_J_per_m2": null, "interface_energy_with_no_reservoir_J_per_m2": null, "values_are": "means over the cells", "cells_without_a_result": 0, "barrier_standard_error_eV": 0.14, "barrier_standard_error_is": "from the 0.14 eV by which such a contact's cells usually scatter", "chemical_potentials_against_the_elements_eV": {"In": -0.37, "Al": -0.85, "As": -0.37, "Ta": 0.0}, "cells": [{"contact_face": "(100)", "contact_strains_percent": [-0.6, -0.6], "area_angstrom2": 86.3, "formula": "Al17As42In20Ta64", "electron_barrier_eV": 0.51, "hole_barrier_eV": 0.85, "interface_energy_J_per_m2": null, "depth_of_the_deepest_atom_whose_bonding_differs_from_the_bulks_angstrom": 4.6, "k_mesh": [4, 4, 1], "largest_force_eV_per_angstrom": 0.067, "relaxation_settled": true, "thickest_mixed_layer_angstrom": 0.0, "contact_atoms": 64, "contact_atoms_over_3.6_angstrom_from_the_semiconductors": 34, "structure_from_the_learned_potential": {"lattice_angstrom": [[4.156, 8.311, 0.0], [-8.311, 4.156, 0.0], [-0.457, 4.691, 35.834]], "species": ["Ta", "Ta", "Ta", "Ta", "Ta", "Ta", "Ta", "Ta", "Ta", "Ta", "Ta", "Ta", "Ta", "Ta", "Ta", "Ta", "As", "As", "As", "As", "As", "As", "In", "In", "In", "In", "In", "As", "As", "As", "As", "As", "Al", "Al", "Al", "Al", "Al", "As", "As", "As", "As", "As", "In", "In", "In", "In", "In", "As", "As", "As", "As", "As", "Al", "Al", "Al", "Al", "Al", "As", "As", "As", "As", "As", "In", "In", "In", "In", "In", "As", "As", "As", "As", "As", "Al", "Al", "Al", "Al", "Al", "As", "As", "As", "As", "As", "In", "In", "In", "In", "In", "As", "Al", "As", "As", "As", "As", "As", "Al", "Ta", "Ta", "Ta", "Ta", "Ta", "Ta", "Ta", "Ta", "Ta", "Ta", "Ta", "Ta", "Ta", "Ta", "Ta", "Ta", "Ta", "Ta", "Ta", "Ta", "Ta", "Ta", "Ta", "Ta", "Ta", "Ta", "Ta", "Ta", "Ta", "Ta", "Ta", "Ta", "Ta", "Ta", "Ta", "Ta", "Ta", "Ta", "Ta", "Ta", "Ta", "Ta", "Ta", "Ta", "Ta", "Ta", "Ta", "Ta"], "cartesian_positions_angstrom": [[-3.708, 10.855, -14.904], [-0.572, 1.535, -14.913], [-5.748, 6.71, -14.888], [0.445, 8.821, -14.874], [-4.722, 3.581, -14.873], [1.484, 5.694, -14.886], [-2.683, 7.777, -14.843], [-1.598, 4.636, -14.851], [-6.762, 4.666, -13.268], [2.498, 7.749, -13.262], [-3.682, 5.664, -13.262], [-0.591, 6.746, -13.263], [0.593, 3.647, -13.2], [-2.633, 2.577, -13.064], [-1.636, 9.836, -13.061], [-4.906, 8.749, -13.124], [-3.781, 10.916, -12.182], [-0.48, 1.498, -12.184], [0.477, 8.721, -12.009], [-4.74, 3.695, -12.004], [-2.783, 7.753, -11.99], [-1.475, 4.657, -11.986], [-6.169, 6.689, -10.708], [2.06, 5.776, -10.619], [-2.006, 10.164, -10.087], [-2.165, 2.304, -10.08], [-2.077, 6.233, -9.815], [0.125, 2.143, -8.731], [-4.37, 6.229, -8.655], [0.212, 6.246, -8.645], [-4.256, 10.355, -8.686], [-0.006, 10.394, -8.423], [-4.219, 4.203, -7.185], [-4.181, 8.331, -7.269], [0.008, 0.022, -7.369], [0.032, 4.14, -7.273], [0.07, 8.281, -7.18], [-6.296, 4.158, -5.902], [-6.232, 8.31, -5.894], [2.151, 8.314, -5.904], [-2.073, 4.176, -5.934], [-2.076, 8.289, -5.931], [-2.078, 10.389, -4.298], [-6.233, 6.233, -4.298], [2.078, 6.233, -4.298], [-2.078, 2.078, -4.298], [-2.078, 6.233, -4.298], [-4.156, 2.078, -2.695], [-4.156, 6.233, -2.695], [-4.156, 10.389, -2.695], [0.0, 2.078, -2.695], [0.0, 6.233, -2.695], [-4.156, 4.156, -1.348], [-4.156, 8.311, -1.348], [0.0, 0.0, -1.348], [0.0, 4.156, -1.348], [0.0, 8.311, -1.348], [-6.233, 4.156, 0.0], [-6.233, 8.311, 0.0], [2.078, 8.311, 0.0], [-2.078, 4.156, 0.0], [-2.078, 8.311, 0.0], [-2.078, 10.389, 1.603], [-6.233, 6.233, 1.603], [2.078, 6.233, 1.603], [-2.078, 2.078, 1.603], [-2.078, 6.233, 1.603], [-4.156, 2.078, 3.206], [-4.156, 6.233, 3.206], [-4.156, 10.389, 3.206], [0.0, 2.078, 3.206], [0.0, 6.233, 3.206], [-4.156, 4.156, 4.554], [-4.156, 8.311, 4.554], [0.0, 0.0, 4.554], [0.0, 4.156, 4.554], [0.0, 8.311, 4.554], [-6.249, 4.067, 5.873], [-6.22, 8.386, 5.878], [2.061, 8.36, 5.94], [-2.082, 4.148, 6.016], [-2.06, 8.244, 5.939], [-6.234, 6.224, 7.266], [-2.485, 10.313, 7.493], [2.488, 6.29, 7.499], [-2.516, 2.037, 7.692], [-1.651, 6.258, 7.694], [-0.001, 8.293, 9.634], [-4.151, 10.375, 9.681], [-2.08, 4.14, 9.826], [-0.862, 0.979, 9.8], [-3.302, 7.297, 9.804], [-5.26, 3.178, 9.81], [1.095, 5.096, 9.808], [-6.231, 6.217, 9.828], [-3.111, 2.038, 10.788], [-1.05, 6.238, 10.789], [2.031, 7.276, 10.916], [-2.032, 9.308, 10.921], [-0.048, 3.128, 11.051], [-4.112, 5.146, 11.055], [-5.212, 8.314, 11.163], [-7.258, 4.124, 11.164], [-0.001, 8.294, 12.572], [-4.154, 10.372, 12.603], [-2.08, 4.138, 12.647], [-6.233, 6.217, 12.65], [-1.088, 1.029, 12.654], [-3.07, 7.248, 12.656], [-5.15, 3.058, 12.666], [0.992, 5.219, 12.664], [-4.146, 5.172, 14.299], [-3.12, 2.046, 14.297], [-0.013, 3.105, 14.296], [-7.275, 4.128, 14.295], [-2.066, 9.324, 14.285], [-1.038, 6.228, 14.297], [2.066, 7.262, 14.285], [-5.191, 8.305, 14.296], [-6.234, 6.217, 15.966], [-5.19, 3.094, 15.97], [-2.078, 4.14, 15.974], [-1.045, 1.022, 15.962], [-4.152, 10.371, 15.973], [-3.107, 7.257, 15.962], [0.001, 8.294, 15.966], [1.035, 5.184, 15.969], [-0.003, 3.095, 17.643], [-7.274, 4.138, 17.63], [-4.158, 5.184, 17.638], [-3.12, 2.06, 17.637], [2.084, 7.257, 17.63], [-5.186, 8.291, 17.631], [-2.071, 9.332, 17.642], [-1.035, 6.223, 17.652], [-2.086, 4.148, 19.312], [-1.038, 1.013, 19.315], [-6.24, 6.21, 19.323], [-5.216, 3.112, 19.327], [0.004, 8.301, 19.325], [1.055, 5.166, 19.307], [-4.13, 10.365, 19.33], [-3.113, 7.264, 19.323]]}, "structure_relaxed_in_r2scan": {"lattice_angstrom": [[4.156, 8.311, 0.0], [-8.311, 4.156, 0.0], [-0.463, 4.683, 35.847]], "species": ["Ta", "Ta", "Ta", "Ta", "Ta", "Ta", "Ta", "Ta", "Ta", "Ta", "Ta", "Ta", "Ta", "Ta", "Ta", "Ta", "As", "As", "As", "As", "As", "As", "In", "In", "In", "In", "In", "As", "As", "As", "As", "As", "Al", "Al", "Al", "Al", "Al", "As", "As", "As", "As", "As", "In", "In", "In", "In", "In", "As", "As", "As", "As", "As", "Al", "Al", "Al", "Al", "Al", "As", "As", "As", "As", "As", "In", "In", "In", "In", "In", "As", "As", "As", "As", "As", "Al", "Al", "Al", "Al", "Al", "As", "As", "As", "As", "As", "In", "In", "In", "In", "In", "As", "Al", "As", "As", "As", "As", "As", "Al", "Ta", "Ta", "Ta", "Ta", "Ta", "Ta", "Ta", "Ta", "Ta", "Ta", "Ta", "Ta", "Ta", "Ta", "Ta", "Ta", "Ta", "Ta", "Ta", "Ta", "Ta", "Ta", "Ta", "Ta", "Ta", "Ta", "Ta", "Ta", "Ta", "Ta", "Ta", "Ta", "Ta", "Ta", "Ta", "Ta", "Ta", "Ta", "Ta", "Ta", "Ta", "Ta", "Ta", "Ta", "Ta", "Ta", "Ta", "Ta"], "cartesian_positions_angstrom": [[-3.714, 10.864, -14.918], [-0.559, 1.545, -14.941], [-5.761, 6.711, -14.91], [0.457, 8.827, -14.87], [-4.724, 3.587, -14.87], [1.496, 5.708, -14.919], [-2.676, 7.774, -14.878], [-1.596, 4.65, -14.883], [-6.769, 4.655, -13.34], [2.501, 7.762, -13.325], [-3.692, 5.67, -13.322], [-0.577, 6.752, -13.328], [0.603, 3.687, -13.224], [-2.633, 2.581, -13.048], [-1.637, 9.837, -13.048], [-4.894, 8.732, -13.183], [-3.81, 10.915, -12.145], [-0.45, 1.519, -12.163], [0.485, 8.703, -11.966], [-4.749, 3.714, -11.972], [-2.796, 7.744, -11.983], [-1.466, 4.675, -11.983], [-6.222, 6.747, -10.662], [2.1, 5.711, -10.584], [-1.964, 10.083, -10.075], [-2.204, 2.361, -10.069], [-2.085, 6.233, -9.825], [0.095, 2.128, -8.711], [-4.385, 6.216, -8.649], [0.216, 6.247, -8.647], [-4.231, 10.337, -8.674], [-0.006, 10.386, -8.366], [-4.222, 4.204, -7.176], [-4.177, 8.314, -7.263], [0.004, 0.008, -7.367], [0.023, 4.14, -7.275], [0.071, 8.262, -7.173], [-6.299, 4.16, -5.892], [-6.236, 8.311, -5.888], [2.15, 8.308, -5.893], [-2.075, 4.177, -5.921], [-2.075, 8.287, -5.918], [-2.078, 10.389, -4.298], [-6.233, 6.233, -4.298], [2.078, 6.233, -4.298], [-2.078, 2.078, -4.298], [-2.078, 6.233, -4.298], [-4.156, 2.078, -2.695], [-4.156, 6.233, -2.695], [-4.156, 10.389, -2.695], [0.0, 2.078, -2.695], [0.0, 6.233, -2.695], [-4.156, 4.156, -1.348], [-4.156, 8.311, -1.348], [0.0, 0.0, -1.348], [0.0, 4.156, -1.348], [0.0, 8.311, -1.348], [-6.233, 4.156, 0.0], [-6.233, 8.311, 0.0], [2.078, 8.311, 0.0], [-2.078, 4.156, 0.0], [-2.078, 8.311, 0.0], [-2.078, 10.389, 1.603], [-6.233, 6.233, 1.603], [2.078, 6.233, 1.603], [-2.078, 2.078, 1.603], [-2.078, 6.233, 1.603], [-4.156, 2.078, 3.206], [-4.156, 6.233, 3.206], [-4.156, 10.389, 3.206], [0.0, 2.078, 3.206], [0.0, 6.233, 3.206], [-4.156, 4.156, 4.554], [-4.156, 8.311, 4.554], [0.0, 0.0, 4.554], [0.0, 4.156, 4.554], [0.0, 8.311, 4.554], [-6.244, 4.047, 5.868], [-6.223, 8.418, 5.87], [2.067, 8.385, 5.927], [-2.078, 4.152, 5.986], [-2.066, 8.232, 5.927], [-6.234, 6.232, 7.238], [-2.464, 10.284, 7.512], [2.459, 6.337, 7.516], [-2.656, 2.076, 7.677], [-1.506, 6.224, 7.677], [0.0, 8.299, 9.642], [-4.158, 10.376, 9.658], [-2.082, 4.145, 9.827], [-0.856, 0.974, 9.79], [-3.302, 7.312, 9.791], [-5.248, 3.218, 9.807], [1.093, 5.066, 9.812], [-6.241, 6.22, 9.791], [-3.108, 2.047, 10.823], [-1.05, 6.241, 10.826], [2.023, 7.274, 10.956], [-2.026, 9.321, 10.953], [-0.061, 3.129, 11.111], [-4.102, 5.16, 11.11], [-5.209, 8.314, 11.189], [-7.259, 4.124, 11.187], [-0.0, 8.3, 12.598], [-4.154, 10.377, 12.626], [-2.078, 4.143, 12.685], [-6.234, 6.221, 12.683], [-1.071, 1.022, 12.672], [-3.085, 7.266, 12.674], [-5.166, 3.071, 12.684], [1.012, 5.215, 12.688], [-4.156, 5.182, 14.319], [-3.121, 2.052, 14.296], [-0.003, 3.106, 14.317], [-7.266, 4.132, 14.328], [-2.073, 9.334, 14.287], [-1.039, 6.231, 14.292], [2.076, 7.264, 14.294], [-5.19, 8.309, 14.328], [-6.226, 6.225, 16.016], [-5.188, 3.094, 15.982], [-2.08, 4.148, 15.976], [-1.052, 1.019, 15.973], [-4.149, 10.371, 15.993], [-3.101, 7.264, 15.985], [-0.006, 8.295, 15.947], [1.031, 5.189, 15.98], [-0.011, 3.091, 17.624], [-7.275, 4.134, 17.616], [-4.15, 5.185, 17.636], [-3.126, 2.06, 17.616], [2.076, 7.254, 17.604], [-5.18, 8.298, 17.634], [-2.066, 9.337, 17.632], [-1.035, 6.23, 17.646], [-2.084, 4.154, 19.287], [-1.036, 1.01, 19.3], [-6.236, 6.209, 19.322], [-5.213, 3.115, 19.311], [-0.005, 8.303, 19.308], [1.047, 5.158, 19.288], [-4.135, 10.361, 19.314], [-3.11, 7.264, 19.322]]}}], "notes_on_the_results": {"why_null": "Values of interface_energy_J_per_m2 and interface_energy_with_no_reservoir_J_per_m2 that aren't known to be sound are left out.", "notes": ["in cell 1 the two interfaces together are rich in the semiconductor's anions, as the search could choose among a face's endings and add atoms; a real contact with fewer to draw on could have another barrier", "the search could add or remove atoms at the chemical potentials given, as if from a reservoir", "along (001) this ordered alloy is a stack of pure planes, and the search tried only three of each face's four endings, so which parent compound's layer meets the contact, and a surplus of up to a plane, may come from that limit or from only a slight preference"]}, "run_times": ["structure search with the learned potential PET-MAD, 4 runs (86 to 156 atoms): 336 to 608 s each on 16 vCPUs (AMD EPYC, Intel Xeon).", "r²SCAN relaxation in our DFT code (143 atoms): 257 s on 16 vCPUs (AMD EPYC).", "r²SCAN single point in our DFT code (143 atoms): 658 s on 60 vCPUs (AMD EPYC)."]}